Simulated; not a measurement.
{"material": "amorphous Si₅₀N₃₅H₁₅ at 2.273 g/cm³", "nominal_atomic_percent": {"H": 15.0, "N": 35.0, "Si": 50.0}, "how_its_cells_were_made": "Learned potentials (NEPs) cooled 6 melts of about 112 atoms (starting temperature 3500 to 3900 K) at 7.7 to 120 K/ps, at the stated density. Of several coolings of each, the amorphous one of lowest energy was annealed by the learned potential PET-MAD. The amorphous ones were 6 from NEP89. VASP, in r²SCAN+rVV10 without spin, then relaxed each glass's atoms at 0 K. Springs hindered gas molecules from forming while it was hot. The density is an input. So fast a quench leaves far more dangling bonds than a real film has, and the composition may really crystallise or unmix.", "cell": "Number 3 of 6. One cell's values scatter about the glass's.", "atoms_in_the_cell": {"H": 17, "N": 39, "Si": 56}, "structure": {"method": "A learned potential's quench, last relaxed in r²SCAN+rVV10 by our DFT code.", "cubic_cell_side_angstrom": 11.599, "positions_angstrom": {"H": [[10.87, 3.07, 1.02], [11.55, 2.69, 10.01], [2.83, 8.87, 1.73], [7.1, 9.68, 0.15], [2.12, 8.33, 11.18], [0.96, 1.43, 4.52], [6.44, 1.54, 11.31], [5.35, 10.15, 9.18], [4.38, 3.32, 8.73], [8.39, 10.83, 8.65], [4.3, 1.19, 10.61], [3.27, 0.15, 1.12], [1.46, 6.21, 1.56], [5.07, 0.32, 3.05], [8.19, 6.56, 5.02], [4.05, 6.09, 3.39], [5.45, 5.62, 0.63]], "N": [[7.01, 3.59, 1.19], [8.86, 1.57, 1.91], [10.99, 0.48, 8.82], [9.21, 7.45, 10.14], [6.61, 3.82, 6.75], [6.08, 1.18, 7.9], [1.66, 1.82, 2.16], [9.06, 10.11, 8.38], [8.07, 3.44, 4.04], [10.45, 4.87, 5.4], [9.69, 10.47, 1.78], [6.63, 5.92, 2.98], [8.81, 2.26, 8.07], [5.68, 6.43, 5.55], [8.6, 9.99, 5.64], [8.01, 6.14, 0.58], [4.3, 8.85, 6.58], [9.41, 5.67, 2.91], [3.88, 2.05, 6.4], [7.07, 8.16, 7.24], [1.73, 0.87, 10.76], [10.05, 0.43, 4.23], [7.55, 11.15, 3.34], [6.41, 7.12, 9.96], [10.84, 3.06, 3.42], [5.18, 3.91, 4.42], [10.08, 7.83, 1.1], [5.99, 9.34, 4.85], [11.0, 2.25, 6.25], [10.82, 5.28, 0.37], [7.1, 3.47, 9.56], [8.92, 2.63, 11.0], [7.64, 8.87, 0.42], [9.81, 4.75, 9.28], [10.88, 0.78, 0.07], [0.92, 10.69, 1.37], [6.26, 1.51, 5.1], [10.7, 9.84, 10.79], [8.23, 8.41, 3.21]], "Si": [[6.99, 2.57, 8.03], [8.87, 3.32, 9.44], [5.3, 0.92, 6.45], [3.89, 10.07, 9.49], [5.3, 5.63, 4.05], [6.73, 5.3, 1.35], [9.9, 2.05, 0.64], [4.62, 10.28, 5.58], [1.92, 6.49, 5.3], [10.59, 8.1, 11.02], [1.83, 4.26, 4.61], [5.79, 8.09, 6.05], [7.57, 9.69, 4.26], [1.93, 5.09, 10.37], [0.8, 7.15, 9.87], [10.08, 1.24, 7.42], [0.67, 8.13, 4.12], [10.66, 10.34, 9.08], [0.63, 8.87, 7.95], [2.47, 1.35, 3.67], [9.96, 11.08, 5.73], [7.73, 7.45, 11.05], [1.84, 0.54, 0.91], [0.82, 3.35, 2.6], [9.63, 6.14, 1.25], [3.18, 0.75, 9.73], [3.23, 5.96, 7.31], [3.73, 3.01, 4.94], [0.56, 9.91, 5.74], [6.39, 0.84, 3.51], [5.68, 5.34, 6.99], [9.29, 6.35, 8.77], [7.02, 6.74, 8.33], [0.11, 3.88, 6.24], [11.16, 5.22, 10.25], [3.18, 8.41, 7.84], [1.71, 9.57, 2.49], [4.7, 6.7, 10.16], [9.09, 0.11, 2.8], [0.88, 4.98, 0.92], [8.58, 9.03, 7.1], [2.51, 10.69, 4.42], [10.4, 7.6, 7.21], [6.65, 3.21, 5.11], [10.95, 10.76, 0.62], [3.62, 8.55, 11.21], [1.73, 4.26, 8.09], [7.2, 2.79, 11.18], [3.34, 2.49, 8.03], [0.12, 1.22, 10.21], [11.15, 6.48, 5.4], [8.86, 8.94, 1.66], [8.09, 6.7, 3.56], [7.57, 2.59, 2.51], [9.66, 4.27, 3.95], [11.0, 1.79, 4.58]]}}, "density": {"method": "It's an input.", "g_per_cm3": 2.27}, "pressure": {"method": "The static pressure at that density, in r²SCAN+rVV10 by our DFT code.", "known_error": "It was within 1.5 GPa of VASP's in 19 films. It depends on the quench, and isn't a prediction of a deposited film's stress.", "gpa": -3.4}, "thermal_conductivity": {"method": "Calculated by the harmonic theory of Allen and Feldman, in r²SCAN+rVV10 without spin, by our plane-wave PAW DFT code. That relaxed the cell's atoms again at its volume, to 0.003 eV/Å, and found its force constants by perturbation theory, at 500 eV and the k-point (¼, ¼, ¼). They were interpolated to 4×4×4 wavevectors. The long-ranged forces of the Born charges are left out in this cell, where the filled and empty levels at that k-point, which may be a defect's, lie within 0.5 eV, and the levels there are smeared by 0.05 eV. A mode's diffusivity sums its couplings to the others by the heat flux, and we gave that sum's delta function a Gaussian's standard deviation of 1.4 meV, which is four spacings of the lower half of the modes. The modes have Bose–Einstein statistics, and the structure is frozen at every temperature. Anharmonicity, the long free paths of sound waves, any electrons' heat and a film's interfaces are left out.", "known_error": "It failed its check, and can read far too low. For 17 films of silicon nitride, silicon and carbon at room temperature, it gave a median 0.7 of the measured value, and 0.4 to 1.0 for eight in ten. It told them apart no better than one constant does. Hydrogenated silicon came out at a third of the measured value, and a bulk diamond-like carbon at under a tenth. Three carbon films read 0.8 to 1.5 at room temperature, and 0.4 to 0.9 at 100 K.", "cautions": ["Some of these results are doubtful; see the notes after them."], "at_300_k_w_per_m_k": 0.771, "along_x_y_and_z_at_300_k_w_per_m_k": [0.543, 0.878, 0.892], "by_temperature_w_per_m_k": {"100 K": 0.371, "150 K": 0.536, "200 K": 0.645, "250 K": 0.719, "300 K": 0.771, "400 K": 0.836, "500 K": 0.872, "600 K": 0.894}, "notes_on_the_results": {"cautions": ["In this cell, halving or doubling the Gaussian changes the value at 100 K by 13%."]}}, "run_times": ["r²SCAN+rVV10 relaxation, perturbation theory and Allen–Feldman sums in our DFT code (112 atoms): 897 s on 16 vCPUs (AMD EPYC)."]}